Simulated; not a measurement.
{"formula": "CuMnBr6", "space_group": "P-1", "property": "magnetic ground state among collinear orders", "method": {"name": "r²SCAN+U+rVV10 (U = 1.7 eV on Mn)", "program": "dft", "known_error": "On oxides and halides with a U in our tests, it told rightly whether a magnet has a net moment or is an antiferromagnet in 158 of 184, missed measured ordered moments by 0.3 μB on average, and gave an order to 10 of 11 that really have none. Its competing phases and elements may have used any of our builds. Put on one zero, their energies agreed within 0.13 meV per atom in nine of ten, but about one magnetic run in fifty ended in another state."}, "notes": ["The moments are spins alone, and a site's is that within a sphere whose radius is about 0.4 of its atom's shortest bond.", "A label such as Br3 counts that element's sites, in the structure's order.", "r²SCAN binds monovalent Cu in halides too weakly against divalent Cu and the metal, by 0.3 to 0.5 eV for each Cu atom in our tests against measurement. So it makes the real CuCl, CuBr and CuI unstable, and halides with less Cu too stable."], "caution": "Some of these results are doubtful; see the notes after them.", "structure": {"cell": {"a": 6.11, "b": 6.347, "c": 6.45, "alpha": 76.21, "beta": 87.41, "gamma": 65.14}, "sites": [["Cu", "1a", 0, 0, 0], ["Mn", "1b", 0, 0, 0.5], ["Br", "2i", 0.0165, 0.3028, 0.7091], ["Br", "2i", 0.2816, 0.0523, 0.198], ["Br", "2i", 0.3443, 0.6856, 0.7307]], "relaxed_in": "r²SCAN+U+rVV10 (U = 1.7 eV on Mn)", "starting_structure": "a calculated one from the Alexandria database"}, "values": {"magnetic_order": "antiferromagnetic", "kind_of_order_is_decided_in_this_method": false, "net_moment_μB_per_formula_unit": 0.0, "site_moments_μB": {"Mn": [3.94, -3.94], "Br3": [0.08, -0.08]}, "list_of_orders": [{"order": "parallel spins", "energy_meV_per_magnetic_atom": 0}, {"order": "the ground state's order (spins opposed in half of the Mn–Mn pairs at 6.23 Å and none at 6.35 Å)", "energy_meV_per_magnetic_atom": 13.7}, {"order": "spins opposed in none of the Mn–Mn pairs at 6.23 Å and all at 6.35 Å", "energy_meV_per_magnetic_atom": 17.2}, {"order": "spins opposed in 1/4 of the Mn–Mn pairs at 6.23 Å and all at 6.35 Å", "energy_meV_per_magnetic_atom": 17.9}, {"order": "spins opposed in all of the Mn–Mn pairs at 6.23 Å and none at 6.35 Å", "energy_meV_per_magnetic_atom": 23}]}, "ground_state": {"method": "r²SCAN+U+rVV10", "program": "dft", "energy_above_hull_meV_per_atom": 127}, "notes_on_the_results": {"notes": ["By their coarse meshes of k-points, the list's energies can be several meV off.", "The crystal's relaxation began in space group C2/m with 8 atoms in the primitive cell, and didn't keep that symmetry.", "The magnetic order is undecided, since a start with parallel spins from this structure ends lower. The values are for the lowest order that the search found. Spins are parallel out to 6.11 Å, and opposed in all of the Mn–Mn pairs at 6.35 Å and in none at 6.45 Å. The spins form alternating (010) layers, 5.6 Å apart. With its spins parallel, the net moment is 4.00 μB per formula unit, which counts the spin outside the spheres too.", "This is the lowest state, but for one that is told of below, found from 17 collinear starts. The list's distances and energies, per Mn, are from rougher runs with fewer k-points, on the structure relaxed from parallel spins. With the two compared states relaxed and with the full k-points, this state lies 41 meV per Mn below parallel spins. The list leaves out further states, from +23 up.", "This order ends lower than in the list, after a relaxation that strains the crystal by up to 8.8% and shifts atoms by up to 0.35 Å.", "A start with parallel spins that is relaxed from this order's structure ends 3.4 meV per Mn below it, whether or not its spins stayed parallel, which leaves the order in doubt. So the larger difference holds a change of structure, and isn't only a coupling of the spins.", "The electrons with a U may settle in several states, and this is the lowest that a search found in this cell.", "The crystal comes out as a metal with its U, which suits insulators: a U favours moments, and an order of charges or orbitals that would open a gap can be missed."]}}